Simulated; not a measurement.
{"formula": "YCoSn", "space_group": "Pnma", "property": "surface energy and work function", "of": {"face": "(0 0 1)", "termination": "Y, with Sn at 0.82 Å beneath it as cut"}, "method": {"name": "r²SCAN on a slab", "program": "dft", "known_error": "In our r²SCAN tests on four faces of Fe and Ni, work functions were 0.25 to 1.0 eV too low, and Fe's mean surface energy matched measurement; other magnets' are untested."}, "notes": ["The slab was started in the crystal's magnetic order, and no other was tried at the face.", "The surface stress is rough: in our test on one face of a metal, it went from 0.8 to 1.9 N/m with the mesh and the thickness.", "The moments are sizes, for each element's outermost atoms, however deep those lie. Each is within a sphere whose radius is about 0.4 of its atom's shortest bond, so a change in that bond at the face changes the value by that alone.", "The cut breaks 17.8 Y–Co (2.97 to 3.00 Å), 17.8 Y–Sn (3.18 to 3.23 Å), 5.9 Co–Sn (2.67 Å) and 5.9 Y–Y (3.73 Å) bonds per nm², for the two new faces together.", "The slab is bare and stoichiometric. A learned potential (PET-OMat) chose its cut and starting positions, from which r²SCAN relaxed it. A reconstruction may have been missed, and no other thickness was tried.", "The values leave out spin–orbit coupling.", "The remaining notes are on the crystal's structure and ground state.", "r²SCAN puts the magnetic metals Cr, Fe and Co too low in energy beside many of their compounds, so one that has been made can seem unstable, most of all where that element is among its competing phases.", "A non-collinear magnetic order, of which none was calculated, may be lower.", "r²SCAN can give a metal moments that are too large, or that the real one lacks, and can choose the wrong order."], "structure": {"cell": {"a": 7.365, "b": 4.586, "c": 7.486}, "sites": [["Y", "4c", 0.0227, 0.25, 0.2116], ["Co", "4c", 0.3421, 0.25, 0.9329], ["Sn", "4c", 0.2082, 0.25, 0.602]], "relaxed_in": "r²SCAN", "starting_structure": "a calculated one from the Materials Project", "slab": {"atoms": 24, "thickness_A": 15.0, "surface_cell": {"a": 4.59, "b": 7.36, "gamma": 90.0}}}, "values": {"surface_energy_J_per_m2": 1.55, "work_function_eV": 2.99, "tensile_surface_stress_averaged_over_directions_N_per_m": 0.8, "outer_atoms_move_out_from_slab_middle_A": {"Y": -0.37}, "moment_within_spheres_of_topmost_atoms_μB": {"Co": 1.89}, "their_moment_within_spheres_in_the_crystal_μB": {"Co": 1.64}}, "ground_state": {"method": "r²SCAN", "program": "dft", "energy_above_hull_meV_per_atom": 66, "magnetic_order": "antiferromagnetic"}, "notes_on_the_results": {"notes": ["Another cut of this face gives 1.56 J/m²."]}, "run_times": {"this_property": ["The learned potential PET-OMat, first guess at the structure, which DFT may not use (12 atoms): 10 s on 4 vCPUs (Intel Xeon).", "The learned potential PET-OMat, screening and relaxations of candidate slabs, 3 runs (at most 96 atoms): from 34 s (1 face) to 3.8 min (14 faces) on 16 vCPUs, summing to 5.2 min.", "r²SCAN relaxation in a fixed cell, 4 runs (24 atoms, spin-polarised, cell with vacuum, 6 steps): from 81 s to 2.0 min (both of those: 40 k-points) on 16 vCPUs (AMD EPYC), summing to 6.9 min.", "r²SCAN single point, 7 runs (spin-polarised): from 54 s (12 atoms, 864 k-points) to 2.7 min (24 atoms, 96 k-points, cell with vacuum) on 16 vCPUs (AMD EPYC), summing to 12 min.", "Together these used 6.4 vCPU-hours.", "These runs were for 4 cuts of its faces together."]}}